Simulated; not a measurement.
{"formula": "Fe2MnAl", "space_group": "I4mm", "property": "Bader charges", "method": {"name": "r²SCAN, with Bader's analysis of the density", "program": "our DFT code", "known_error": "In our tests on over 100 crystals, our DFT code's and VASP's mean charges of an element differed by 0.01 e in the median, and by about 0.3 e at most, in perchlorates, where our DFT code's match a calculation with all the electrons."}, "notes": ["A Bader charge is not an oxidation state: in a salt it's usually smaller, and in an alloy it also counts how the atoms share the space.", "Our own script averages the atoms' charges, and gives any maximum of the density on a bond between two like atoms of a non-metal or metalloid to those atoms.", "Electrons between the atoms, as in an electride, count as an atom's unless the density has a maximum there.", "The remaining notes are on the crystal's structure and ground state.", "r²SCAN puts the magnetic metals Cr, Fe and Co too low in energy beside many of their compounds, so one that has been made can seem unstable, most of all where that element is among its competing phases.", "A non-collinear magnetic order, of which none was calculated, may be lower.", "r²SCAN can give a metal moments that are too large, or that the real one lacks, and can choose the wrong order."], "caution": "The crystal's structure or ground state is in some doubt; see the notes after the results.", "values": {"mean_charges_e": {"Fe": -0.48, "Mn": -0.15, "Al": 1.1}, "mean_basin_volumes_Å3": {"Fe": 14.1, "Mn": 13.5, "Al": 8.9}}, "structure": {"cell": {"a": 3.622, "c": 7.716}, "sites": [["Fe", "4b", 0, 0.5, 0], ["Mn", "2a", 0, 0, 0.2472], ["Al", "2a", 0, 0, 0.7484]], "relaxed_in": "r²SCAN", "starting_structure": "a calculated one from the Materials Project"}, "ground_state": {"method": "r²SCAN", "program": "our DFT code", "energy_above_hull_meV_per_atom": 80, "magnetic_order": "antiferromagnetic"}, "notes_on_the_results": {"notes": ["The remaining notes are on the crystal's structure and ground state.", "The crystal's structure is within 0.1 Å of space group I4/mmm.", "The crystal's relaxation began in space group Fm-3m with 4 atoms in the primitive cell, and didn't keep that symmetry.", "Another structure of this formula, one from the Materials Project in space group F-43m, lies 71 meV per atom below the crystal."]}, "run_times": {"this_property": ["Our DFT code, r²SCAN single point with Bader charges (8 atoms, 968 k-points, spin-polarised): 74 s on 4 vCPUs (AMD EPYC)."]}}